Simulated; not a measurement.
{"formula": "PbHfO3", "space_group": "Pbam", "property": "the elastic constants, and the bulk, shear and Young's moduli", "method": {"name": "small strains, starting from the crystal as relaxed in r²SCAN+D3", "program": "our DFT code", "run_in": "r²SCAN+D3", "as_run": ["Our DFT code strained the relaxed crystal, in r²SCAN+D3."], "in_general": "The cell is strained slightly along each independent direction, its atoms are relaxed, and the elastic constants are read from the stresses, in the ground state's own method and magnetic order. The moduli are Hill's means for a dense polycrystal at 0 K. They say how a perfect crystal gives at first, and nothing of when it yields or breaks. Our DFT code, VASP or ABINIT gives the forces and stresses, and our own scripts fit the constants to them. Outside our DFT code they also relax the atoms, and they correct VASP's stress for its cutoff."}, "notes": ["Our DFT code strained the relaxed crystal, in r²SCAN+D3."], "structure": {"cell": {"a": 5.844, "b": 11.708, "c": 8.16}, "sites": [["Pb", "4g", 0.2095, 0.1294, 0], ["Pb", "4h", 0.2036, 0.1238, 0.5], ["Hf", "8i", 0.2422, 0.3759, 0.2504], ["O", "4e", 0, 0, 0.2942], ["O", "4f", 0, 0.5, 0.2698], ["O", "4g", 0.2037, 0.9032, 0], ["O", "4h", 0.2279, 0.8453, 0.5], ["O", "8i", 0.0284, 0.2393, 0.2207]], "relaxed_in": "r²SCAN+D3", "starting_structure": "a measured one from the Crystallography Open Database"}, "values": {"bulk_modulus_in_GPa": 141, "shear_modulus_in_GPa": 81, "Young's_modulus_in_GPa": 204}, "notes_on_the_results": {"notes": ["Elastic constants in GPa (atoms relaxed under strains of about 1%, x along a and y in the plane of a and b): C₁₁ = 212, C₁₂ = 94.4, C₁₃ = 66.6, C₂₂ = 285, C₂₃ = 98.3, C₃₃ = 268, C₄₄ = 78.7, C₅₅ = 71.9, C₆₆ = 88.0.", "A polycrystal, by Hill's mean: bulk modulus 141 GPa, shear modulus 80.9 GPa, Young's modulus 204 GPa, Poisson's ratio 0.26."]}, "run_times": {"this_calculation": ["Our DFT code, r²SCAN+D3 relaxation in a fixed cell for the elastic constants, 7 runs (40 atoms, 36 k-points): from 50 s (5 steps) to 3.5 min (8 steps) on 16 vCPUs, summing to 13 min."]}}